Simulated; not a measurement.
{"formula": "Ag3ZnSn", "space_group": "P2_1/m", "property": "electric field gradients and quadrupole couplings", "method": {"name": "r²SCAN", "program": "dft", "known_error": "In our tests on 74 crystals, 83 quadrupole couplings of various elements lay typically 10% from the measured ones, and within 25% four times in five, though small ones can be far off."}, "notes": ["The gradients are for atoms at rest. Vzz is the tensor's principal value of largest size. A coupling is the size of eQVzz/h, for the isotope's tabulated quadrupole moment Q (Stone, IAEA, INDC(NDS)-0833, 2021). A site's number counts its element's sites in the structure's order.", "Spin–orbit coupling is left out, which can move the gradients at and beside Sn. In our tests it moved some heavy elements' by next to nothing, and Bi's in Bi₂Se₃ by over half.", "The remaining notes are on the crystal's structure and ground state.", "r²SCAN puts grey tin, the reference for Sn, about 0.1 eV per atom too far below white tin, the metal (against the real difference in Mehl et al., arXiv:2010.07168). So a metal's formation energy can be about 0.1 eV too high for each Sn atom, as our fit to measured intermetallics also finds, with a wide scatter. That changes its energy above the hull only where elemental Sn is a competing phase."], "caution": "Some of these results are doubtful; see the notes after them.", "values": {"sites": {"Ag1": {"Vzz_1e21_V_per_m2": -3.57, "asymmetry": 0.85}, "Ag2": {"Vzz_1e21_V_per_m2": 2.13, "asymmetry": 0.61}, "Ag3": {"Vzz_1e21_V_per_m2": -1.71, "asymmetry": 0.42}, "Zn": {"Vzz_1e21_V_per_m2": 4.84, "asymmetry": 0.02, "Vzz_axis": "at 77° to its shortest bond (to Zn)", "isotope": "67Zn", "quadrupole_coupling_size_MHz": 14.3, "highest_NQR_line_MHz": 4.28}, "Sn": {"Vzz_1e21_V_per_m2": -7.21, "asymmetry": 0.27}}}, "structure": {"cell": {"a": 6.751, "b": 4.206, "c": 6.876, "beta": 106.39}, "sites": [["Ag", "2e", 0.0014, 0.25, 0.3532], ["Ag", "2e", 0.326, 0.25, 0.1673], ["Ag", "2e", 0.6647, 0.25, 0.5337], ["Zn", "2e", 0.9555, 0.25, 0.8892], ["Sn", "2e", 0.3504, 0.25, 0.7652]], "relaxed_in": "r²SCAN", "starting_structure": "a calculated one from the Alexandria database"}, "ground_state": {"method": "r²SCAN", "program": "dft", "energy_above_hull_meV_per_atom": 60, "magnetic_order": "none"}, "notes_on_the_results": {"notes": ["At Ag1, Ag2, Ag3 and Sn, a coarser mesh of k-points may change the gradient by up to a quarter, or by 0.04 × 10²¹ V/m² where it is small.", "Where the asymmetry is near 1, Vzz's sign and axis say little."]}, "run_times": {"this_property": ["r²SCAN single point with electric field gradients, 2 runs (10 atoms): 23 s (960 k-points) and 71 s (2,112 k-points) on 16 vCPUs (Intel Xeon)."]}}